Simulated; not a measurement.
{"formula": "C10H20CdN10O10", "space_group": "P-1", "property": "band gap under pressure", "method": {"name": "r²SCAN+rVV10, from cells of slightly less and more volume with the shape and atoms relaxed, at 0 K", "program": "dft", "known_error": "In our tests of r²SCAN on nine mostly stiff crystals without moments, the gap's dE/d ln V was on average 1.0 eV from the measured one and its dE/dP 7 meV per GPa, though a soft crystal's error per GPa can be many times that."}, "notes": ["Its molecules, chains or layers are only weakly bound to one another, so the modulus, and any slope per GPa, is rough.", "The remaining notes are on the crystal's structure and ground state.", "In a crystal of molecules, the gap in r²SCAN+rVV10 was typically 35 to 45% narrower than by G₀W₀ in our tests."], "values": {"gap_slope_with_pressure_meV_per_GPa": -67.3, "gap_slope_with_log_volume_eV": 1.41, "least_direct_gap_slope_with_log_volume_eV": 1.36, "hydrostatic_bulk_modulus_GPa": 20.9}, "structure": {"cell": {"a": 6.579, "b": 8.61, "c": 8.963, "alpha": 87.28, "beta": 66.52, "gamma": 88.93}, "sites": [["Cd", "1a", 0, 0, 0], ["C", "2i", 0.2324, 0.6383, 0.4889], ["C", "2i", 0.2448, 0.4798, 0.5208], ["C", "2i", 0.3172, 0.7032, 0.3265], ["C", "2i", 0.3406, 0.2097, 0.4357], ["C", "2i", 0.4101, 0.4318, 0.2415], ["O", "2i", 0.0351, 0.9994, 0.7367], ["O", "2i", 0.1028, 0.2582, 0.957], ["O", "2i", 0.3209, 0.8422, 0.2836], ["O", "2i", 0.3627, 0.949, 0.918], ["O", "2i", 0.4835, 0.3442, 0.1265], ["N", "2i", 0.0889, 0.5915, 0.7471], ["N", "2i", 0.1329, 0.7041, 0.6347], ["N", "2i", 0.1555, 0.4512, 0.6818], ["N", "2i", 0.3357, 0.3765, 0.3999], ["N", "2i", 0.4011, 0.5899, 0.2132], ["H", "2i", 0.0375, 0.3273, 0.0485], ["H", "2i", 0.0636, 0.894, 0.692], ["H", "2i", 0.0932, 0.9557, 0.2778], ["H", "2i", 0.1139, 0.3169, 0.8573], ["H", "2i", 0.2273, 0.1496, 0.3964], ["H", "2i", 0.2872, 0.1903, 0.5663], ["H", "2i", 0.4323, 0.8471, 0.8913], ["H", "2i", 0.4729, 0.0291, 0.8625], ["H", "2i", 0.459, 0.6239, 0.092], ["H", "2i", 0.5077, 0.165, 0.3732]], "relaxed_in": "r²SCAN+rVV10", "starting_structure": "a measured one from the Crystallography Open Database"}, "ground_state": {"method": "r²SCAN+rVV10", "program": "dft", "energy_above_hull_meV_per_atom": 149, "band_gap_eV": 3.57, "magnetic_order": "none"}, "notes_on_the_results": {"notes": ["With 2% less and more volume (steps of 0.02 in ln V), and the shape and atoms relaxed, the pressure changes by +0.45 and −0.39 GPa, which is a bulk modulus of 20.9 GPa. Each 1% of volume changes a by 0.74%, b by 0.17% and c by 0.22%, and the angles too.", "The r²SCAN+rVV10 gap changes by −29 meV when squeezed and by +27 meV when stretched, so dE/d ln V is 1.41 eV and dE/dP is −67.3 meV per GPa.", "The least direct gap changes by −28 meV when squeezed and by +26 meV when stretched, so its dE/d ln V is 1.36 eV and its dE/dP is −65.1 meV per GPa.", "The remaining notes are on the crystal's structure and ground state.", "Its volume ends 5% smaller than in the measured structure from which it began. The calculation leaves out thermal and zero-point expansion."]}, "run_times": {"this_property": ["r²SCAN+rVV10 relaxation in a fixed cell, 11 runs (51 atoms, 90 k-points): from 36 s (4 steps) to 5.5 min (9 steps) on 16 vCPUs (Intel Xeon), summing to 20 min.", "r²SCAN+rVV10 single point with band energies, 3 runs (51 atoms, 24 k-points): from 20 s to 29 s (both of those: bands at 49 k-points) on 16 vCPUs (Intel Xeon), summing to 76 s.", "Together these used 5.6 vCPU-hours."]}}